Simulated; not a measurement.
{"formula": "Ba2Pt6GeSi", "space_group": "C2/m", "property": "relaxed structure and formation energy", "method": {"name": "r²SCAN", "program": "our DFT code", "known_error": "On alloys and other crystals with few anions or none in our tests, it missed measured formation enthalpies by 0.05 eV per atom and volumes by 1.5% on average. Its competing phases and elements may have used any of our builds. Put on one zero, their energies agreed within 0.13 meV per atom in nine of ten, but about one magnetic run in fifty ended in another state."}, "notes": ["A learned potential took the relaxation's first steps, and DFT finished it. No distortion of lower symmetry was looked for, except any that an order of spins or orbitals brings, so the crystal may be unstable against one.", "The values with spin–orbit coupling rest on a further run, with no atom moved. All the others leave it out. In our tests on six compounds, our DFT code and VASP differed by 0.01 eV per atom on average in the coupling's effect on the formation energy.", "The hull is built from a list of measured and predicted phases of these elements, in the same method. Most of those were relaxed by a learned potential and then loosely by DFT, which in a few left the potential's cell as it was.", "In our tests the cohesive energies of 22 transition metals missed by 0.4 eV per atom on average, and a compound carries its elements' errors in proportion.", "The states at the Fermi level are averaged over about 0.1 eV.", "A label such as Pt1 counts that element's sites, in the structure's order.", "The formation energy is relative to bcc Ba, fcc Pt, diamond Ge and diamond Si.", "Our list of phases has no other structure of this formula, so none was compared."], "values": {"formation_energy_eV_per_atom": -0.821, "energy_above_hull_meV_per_atom": 25, "cohesive_energy_eV_per_atom": 5.49, "band_gap_eV": 0.0, "states_at_fermi_level_per_eV_per_atom": 0.26, "unenhanced_sommerfeld_coefficient_mJ_per_K2_per_mol_of_atoms": 0.6, "density_g_per_cm3": 12.01, "volume_Å3_per_atom": 21.37, "magnetic_order": "none", "formation_energy_with_spin_orbit_eV_per_atom": -0.774, "band_gap_with_spin_orbit_eV": 0.0, "states_at_fermi_level_with_spin_orbit_per_eV_per_atom": 0.27, "dimensions_of_bonding": 3, "is_polar": false, "nearest_neighbours_Å": {"Pt–Si": 2.42, "Pt–Ge": 2.53, "Ba–Pt": 3.16}, "neighbours": {"Ba": "11 Pt at 3.16 to 3.71 Å, 2 Ge at 3.70 Å, 2 Si at 3.77 Å and 2 Ba at 4.05 Å [1 more Ge at 4.14 Å]", "Pt1": "1 Si at 2.46 Å, 1 Ge at 2.53 Å, 4 Pt (2 at 2.69 and 2 at 2.72 Å) and 3 Ba (2 at 3.16 and 1 at 3.71 Å) [2 more Pt at 3.68 Å]", "Pt2": "1 Si at 2.42 Å, 1 Ge at 2.53 Å, 4 Pt at 2.69 to 2.86 Å and 4 Ba at 3.37 to 3.54 Å", "Ge": "6 Pt at 2.53 Å", "Si": "6 Pt (4 at 2.42 and 2 at 2.46 Å)"}, "lowest_mixture_of_other_formulas": [{"formula": "BaPt3Ge", "space_group": "P4mm", "share_of_atoms": 0.5, "formation_energy_eV_per_atom": -0.77, "structure_is_from": "our own calculations"}, {"formula": "Ba2Pt4Si", "space_group": "I-4m2", "share_of_atoms": 0.35, "formation_energy_eV_per_atom": -0.989, "structure_is_from": "our own calculations"}, {"formula": "Pt2Si", "space_group": "I4/mmm", "share_of_atoms": 0.15, "formation_energy_eV_per_atom": -0.769, "structure_is_from": "the Materials Project"}], "energy_above_that_mixture_meV_per_atom": 25}, "structure": {"cell": {"a": 12.199, "b": 5.698, "c": 7.97, "beta": 129.52}, "sites": [["Ba", "4i", 0.2544, 0, 0.8236], ["Pt", "4i", 0.2517, 0, 0.3551], ["Pt", "8j", 0.039, 0.2486, 0.2968], ["Ge", "2a", 0, 0, 0], ["Si", "2d", 0, 0.5, 0.5]], "relaxed_in": "r²SCAN", "before_relaxation": {"source": "a calculated one from the Alexandria database", "space_group": "C2/m", "cell": {"a": 12.277, "b": 5.782, "c": 7.995, "beta": 129.25}, "sites": [["Ba", "4i", 0.2566, 0, 0.8237], ["Pt", "4i", 0.2517, 0, 0.3571], ["Pt", "8j", 0.0384, 0.2467, 0.2983], ["Ge", "2a", 0, 0, 0], ["Si", "2d", 0, 0.5, 0.5]]}}, "notes_on_the_results": {"notes": ["No lower state came from starting with parallel spins.", "Its electrons could fill whole bands, but these overlap the next by at least 1.32 eV."]}, "run_times": {"relaxation_and_ground_state": ["The learned potential PET-MAD, first guess at the structure, which DFT may not use (10 atoms): 12 s on 4 vCPUs (Intel Xeon).", "Our DFT code, r²SCAN single point, 2 runs (10 atoms): 17 s (144 k-points, light settings) and 18 s (45 k-points, spin-polarised) on 4 vCPUs (AMD EPYC).", "Our DFT code, r²SCAN single point, 3 runs (10 atoms): from 9 s (144 k-points, spin-polarised, light settings) to 15 s (400 k-points) on 16 vCPUs (AMD EPYC), summing to 34 s.", "Our DFT code, r²SCAN relaxation (10 atoms, 180 k-points, 6 steps): 16 s on 16 vCPUs (AMD EPYC).", "Our DFT code, r²SCAN single point with band energies (10 atoms, 240 k-points, bands at 300 k-points): 27 s on 16 vCPUs (AMD EPYC).", "Our DFT code, r²SCAN single point with density of states (10 atoms, 75 k-points, 600-point k-mesh for the density of states): 18 s on 16 vCPUs (AMD EPYC).", "Our DFT code, r²SCAN+SOC single point with density of states (10 atoms, 75 k-points, 600-point k-mesh for the density of states): 46 s on 16 vCPUs (AMD EPYC).", "Together these used 41 vCPU-minutes."]}}